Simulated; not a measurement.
{"formula": "BaRuSnP", "space_group": "P4/nmm", "property": "relaxed structure and formation energy", "method": {"name": "r²SCAN+rVV10", "program": "dft"}, "notes": ["A learned potential took the relaxation's first steps, and DFT finished it. No distortion of lower symmetry was looked for, except any that an order of spins or orbitals brings, so the crystal may be unstable against one.", "The values with spin–orbit coupling rest on a further run, with no atom moved. All the others leave it out.", "The hull is built from a list of measured and predicted phases of these elements, in the same method. Most of those were relaxed by a learned potential and then loosely by DFT, which in a few left the potential's cell as it was.", "In our tests the cohesive energies of 22 transition metals missed by 0.4 eV per atom on average, and a compound carries its elements' errors in proportion.", "The states at the Fermi level are averaged over about 0.1 eV.", "The formation energy is relative to bcc Ba, hcp Ru, grey Sn and black P (measured enthalpies usually start from red P or else from white P, which lies higher).", "Our list of phases has no other structure of this formula, so none was compared."], "structure": {"origin_choice": 2, "cell": {"a": 4.109, "c": 11.922}, "sites": [["Ba", "2c", 0.25, 0.25, 0.2384], ["Ru", "2a", 0.75, 0.25, 0], ["Sn", "2b", 0.75, 0.25, 0.5], ["P", "2c", 0.25, 0.25, 0.9063]], "relaxed_in": "r²SCAN+rVV10", "before_relaxation": {"source": "a calculated one from the Alexandria database", "space_group": "P4/nmm", "origin_choice": 2, "cell": {"a": 4.156, "c": 12.009}, "sites": [["Ba", "2c", 0.25, 0.25, 0.2381], ["Ru", "2a", 0.75, 0.25, 0], ["Sn", "2b", 0.75, 0.25, 0.5], ["P", "2c", 0.25, 0.25, 0.9062]]}}, "values": {"formation_energy_eV_per_atom": -0.834, "energy_above_hull_meV_per_atom": 112, "cohesive_energy_eV_per_atom": 4.82, "band_gap_eV": 0.0, "states_at_fermi_level_per_eV_per_atom": 0.34, "unenhanced_sommerfeld_coefficient_mJ_per_K2_per_mol_of_atoms": 0.8, "density_g_per_cm3": 6.4, "volume_Å3_per_atom": 25.16, "magnetic_order": "none", "formation_energy_with_spin_orbit_eV_per_atom": -0.833, "band_gap_with_spin_orbit_eV": 0.0, "states_at_fermi_level_with_spin_orbit_per_eV_per_atom": 0.34, "dimensions_of_bonding": 3, "is_polar": false, "nearest_neighbours_Å": {"Ru–P": 2.34, "Sn–Sn": 2.91, "Ba–P": 3.38}, "neighbours": {"Ba": "4 P at 3.38 Å, 4 Ru at 3.51 Å and 4 Sn at 3.73 Å [1 more P at 3.96 Å]", "Ru": "4 P at 2.34 Å and 4 Ru at 2.91 Å [RuP₄ tetrahedron, angles 103 to 123°]", "Sn": "4 Sn at 2.91 Å and 4 Ba at 3.73 Å", "P": "4 Ru at 2.34 Å and 4 Ba at 3.38 Å [PRu₄Ba₄ square antiprism]"}, "lowest_mixture_of_other_formulas": [{"formula": "BaRu2P2", "space_group": "I4/mmm", "share_of_atoms": 0.625, "formation_energy_eV_per_atom": -1.077, "structure_is_from": "the Materials Project"}, {"formula": "BaSn2", "space_group": "P-3m1", "share_of_atoms": 0.375, "formation_energy_eV_per_atom": -0.726, "structure_is_from": "the Materials Project"}], "energy_above_that_mixture_meV_per_atom": 112}, "notes_on_the_results": {"notes": ["Through its 4 P, Ba shares edges with 4 Ba and 4 Ru, and corners with 4 Ba (Ba–P–Ba 119°) and 8 Ru. Through its 4 P, Ru shares edges with 4 Ba and 4 Ru, and corners with 8 Ba and 4 Ru (Ru–P–Ru 123°). That count leaves out Sn.", "No lower state came from starting with parallel or opposed spins."], "on_the_method": {"known_error": "On compounds with a large volume per atom in our tests, it missed measured formation enthalpies by 0.06 eV per atom and volumes by 1.7% on average. Its competing phases and elements may have used any of our builds. Put on one zero, their energies agreed within 0.13 meV per atom in nine of ten, but about one magnetic run in fifty ended in another state."}}, "run_times": {"relaxation_and_ground_state": ["The learned potential PET-MAD, first guess at the structure, which DFT may not use (8 atoms): 10 s on 4 vCPUs (AMD EPYC).", "r²SCAN+rVV10 single point, 6 runs (8 atoms): from 9 s (144 k-points, light settings) to 24 s (432 k-points) on 4 vCPUs (Intel Xeon), summing to 95 s.", "r²SCAN+rVV10 single point, 3 runs (16 atoms, 72 k-points, spin-polarised, light settings): 7 to 15 s each on 16 vCPUs, summing to 35 s.", "r²SCAN+rVV10 relaxation (8 atoms, 243 k-points, 6 steps): 11 s on 16 vCPUs (Intel Xeon).", "r²SCAN+rVV10 single point with band energies (8 atoms, 256 k-points, bands at 130 k-points): 9 s on 16 vCPUs (Intel Xeon).", "r²SCAN+rVV10 single point with density of states (8 atoms, 147 k-points, 1,176-point k-mesh for the density of states): 14 s on 16 vCPUs (Intel Xeon).", "r²SCAN+rVV10+SOC single point with density of states (8 atoms, 147 k-points, 1,176-point k-mesh for the density of states): 21 s on 16 vCPUs (Intel Xeon).", "Together these used 31 vCPU-minutes."]}}